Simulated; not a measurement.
{"formula": "MgCdSi2P4", "space_group": "I-4", "property": "point defect", "of": {"defect": "As on Si's site", "site": ["Si", "2d", 0, 0.5, 0.75]}, "method": {"name": "HSE06 supercell at one k-point, with the atoms held where r²SCAN left them after a search in PBEsol, and corrected for its size", "program": "VASP 6.6.1, with our DFT code for the band gap and the permittivities, and pydefect 0.10.1 for the correction", "known_error": "Twenty donors' levels were 0.13 eV from measured ones on average, but the eight deeper than 0.1 eV were 0.3 off and the worst 1.2."}, "notes": ["Only the nearest neighbours are listed, so longer bonds may be left out.", "The remaining notes are on the crystal's structure and ground state.", "The gap in r²SCAN is typically 20 to 30% too narrow, by our tests."], "caution": "Some of these results are doubtful; see the notes after them.", "values": {"host_band_gap_eV": 2.11, "stable_charges": [1, 0, -1], "transition_levels": [{"charges": "+1/0", "above_valence_band_eV": 1.72, "below_conduction_band_eV": 0.39}, {"charges": "0/-1", "above_valence_band_eV": 2.03, "below_conduction_band_eV": 0.08}]}, "structure": {"cell": {"a": 5.702, "c": 10.355}, "sites": [["Mg", "2a", 0, 0, 0], ["Cd", "2c", 0, 0.5, 0.25], ["Si", "2b", 0, 0, 0.5], ["Si", "2d", 0, 0.5, 0.75], ["P", "8g", 0.2056, 0.253, 0.6231]], "relaxed_in": "r²SCAN", "starting_structure": "a calculated one from the Open Quantum Materials Database"}, "ground_state": {"method": "r²SCAN", "program": "our DFT code", "energy_above_hull_meV_per_atom": 0, "magnetic_order": "none"}, "notes_on_the_results": {"notes": ["Charges from +1 to −1 were calculated, in a supercell of 48 atoms whose images lie 10.4 Å apart. There, at one mean-value k-point, away from Γ, VASP relaxed ten defect structures with PBEsol, and then, with r²SCAN, the best at each charge that the defect held. A relaxation stops, often at its first step in the second functional, once it is predicted to gain under 4 meV more in the first or 8 meV in the second, and that gain is counted. One that runs out of steps may have up to 50 meV left. The size correction (after Kumagai and Oba) uses a static permittivity of 10.9 to 11.1 by axis. Of two sites it is on the one that is lowest at a charge of +1, by 0.02 eV in PBEsol. Its other charges were started only there, and on another site its levels may differ.", "VASP then ran HSE06 on three of the defect's structures and on the perfect cell, with the atoms held. Those are the states that were stable in r²SCAN or might become so, and the hybrid hasn't tested any other charge. The valence-band top is the perfect cell's highest level, moved by r²SCAN's step from its k-point to the true top, and the gap of 2.1 eV is HSE06's by our DFT code.", "As the Fermi level rises through the gap, the defect's charge goes from +1 to 0, then −1. (+1/0) lies 1.72 eV above the valence-band top and 0.39 eV below the conduction-band bottom. (0/−1) lies 2.03 eV above the valence-band top and 0.08 eV below the conduction-band bottom.", "Counting from the valence-band top, the study from r²SCAN's energies, in the same gap, has (+1/0) at 1.61 eV; (0/−1) at 1.99 eV.", "At a charge of +1, it has 4 P at 2.33 Å, where Si had 4 P at 2.25 Å. At a charge of 0, with one unpaired electron and 81% of the atoms' spin on four P and one As, it has 4 P at 2.40 Å, where Si had 4 P at 2.25 Å. At a charge of −1, it has 4 P at 2.41 to 2.53 Å, where Si had 4 P at 2.25 Å.", "The level (0/−1) lies so near the conduction-band bottom that the charge −1 may not be stable."]}, "run_times": {"this_property": ["Our DFT code, r²SCAN single point (8 atoms, 4×4×4 k-mesh): 4 s on 4 vCPUs (AMD EPYC 9R05).", "Our DFT code, HSE06 single point with band energies (8 atoms, 4×4×4 k-mesh, bands at 2 k-points): 31 s on 16 vCPUs (AMD EPYC).", "Our DFT code, r²SCAN single point with band energies (8 atoms, 5×5×5 k-mesh, bands at 4 k-points): 8 s on 4 vCPUs (Intel Xeon 6975P-C).", "Our DFT code, r²SCAN DFPT Γ-point phonons, permittivity and Born charges with their ground state (8 atoms, 5×5×5 k-mesh, further k-points of its own for the field's response): 2.2 min on 4 vCPUs (Intel Xeon Platinum 8488C).", "pydefect, finite-size charge corrections, 16 runs: 2 to 3 s each on 4 vCPUs, summing to 37 s.", "Its runs, timed or not, include those on the perfect crystal, and the semilocal search for the defect's structures."]}}